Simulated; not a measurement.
{"formula": "CaYGa6", "space_group": "Pmm2", "property": "orbital make-up of the electronic states", "method": {"name": "r²SCAN, with Löwdin's projections of the states", "program": "our DFT code", "known_error": "In our tests on 61 crystals, our DFT code and VASP agreed within 0.05 eV on a centre and 1 point on a share nine times in ten, but another choice of orbitals often changes a share by 10 to 60% of itself, and typically moves a centre by 0.1 eV, or by 0.3 for an early metal's d and 0.7 for a metal's p."}, "notes": ["Our DFT code projects the states on free atoms' orbitals, made orthogonal by Löwdin's method, and our own script averages over energy, so counts and shares are approximate.", "A shell's centre is the mean energy of the middle 80% of its filled states, over all its element's atoms, and its marks are the means around their 10% and 90% points. Its count includes its share of the bonds, so a formally empty shell has one too.", "Energies are from the Fermi level, and states are counted down to −17 eV. A shell may have gaps between its marks, so its centre is a mean and needn't be a level. Weight in a distant band can pull a mark far out, and the centre too.", "Densities of states are of both spins, and are converged to about 5%, except beside narrow peaks and in dips. Those at the Fermi level are averaged over about 0.1 eV, so beside a steep edge they take in its tail.", "The rest of the states lies in shells that aren't named, such as most elements' outer s, or in no orbital, as between the atoms. Most metals' empty p shells aren't projected on, so their neighbours' counts and shares take in part of that weight.", "The empty d shell of Ca is projected on for the shares, and not for the counts.", "The d shells of Ca and Y are wide enough to take in part of the neighbours' states, so their weight in the filled states and at the Fermi level can be too high."], "values": {"filled_shells": {"Y 4d": {"electrons_per_atom": 2.2, "centre_eV": -2.34, "lower_mark_eV": -6.5, "upper_mark_eV": -0.4}, "Ga 4s": {"electrons_per_atom": 1.1, "centre_eV": -6.16, "lower_mark_eV": -10.2, "upper_mark_eV": -1.7}, "Ga 4p": {"electrons_per_atom": 2.1, "centre_eV": -3.58, "lower_mark_eV": -8.5, "upper_mark_eV": -0.7}}, "states_at_the_fermi_level_per_eV_per_atom": 0.34, "mean_states_per_eV_per_atom_in_ranges_from_the_fermi_level": {"−1.5 to 0 eV": 0.38, "−0.3 to 0 eV": 0.37, "0 to 0.3 eV": 0.32, "0 to 1.5 eV": 0.4}, "shares_at_the_fermi_level_percent": {"Ga 4p": 52, "Y 4d": 21, "Ga 4s": 14, "Ca 3d": 10, "the rest": 4}, "states_at_the_fermi_level_per_eV_per_atom_of_its_element": {"Ca 3d": 0.27, "Y 4d": 0.56, "Ga 4s": 0.062, "Ga 4p": 0.24}}, "structure": {"cell": {"a": 4.369, "b": 5.955, "c": 6.072}, "sites": [["Ca", "1a", 0, 0, 0], ["Y", "1d", 0.5, 0.5, 0.2069], ["Ga", "1b", 0, 0.5, 0.8502], ["Ga", "1c", 0.5, 0, 0.3652], ["Ga", "2g", 0, 0.2595, 0.4648], ["Ga", "2h", 0.5, 0.2503, 0.7417]], "relaxed_in": "r²SCAN", "starting_structure": "a calculated one from the Alexandria database"}, "ground_state": {"method": "r²SCAN", "program": "our DFT code", "energy_above_hull_meV_per_atom": 114, "magnetic_order": "none"}, "notes_on_the_results": {"notes": ["Within 1.5 eV of the Fermi level the density of states, per eV and atom and averaged over about 0.1 eV, is highest (0.64) at +1.40 eV. Within 1.5 eV of the Fermi level it is lowest (0.22) at +0.65 eV."]}, "run_times": {"this_property": ["Our DFT code, r²SCAN single point with density of states, 2 runs (8 atoms, 288 k-points, 1,815-point k-mesh for the density of states): 27 to 38 s each on 16 vCPUs (AMD EPYC).", "Of these, the runs added for the analysis of the shells (methods run: r²SCAN) used 10 vCPU-minutes.", "Of these, the runs added for the analysis of the Fermi level (methods run: r²SCAN) used 7.2 vCPU-minutes.", "A calculation may also rest on runs that weren't added for it."]}}